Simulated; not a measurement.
{"formula": "Fe4Pd5Pt2", "space_group": "C2/m", "property": "electric field gradients and quadrupole couplings", "method": {"name": "r²SCAN", "program": "our DFT code", "known_error": "These runs use our DFT code's usual PAW data, as the ground state did."}, "notes": ["The gradients are for atoms at rest. Vzz is the tensor's principal value of largest size. A coupling is the size of eQVzz/h, for the isotope's tabulated quadrupole moment Q (Stone, IAEA, INDC(NDS)-0833, 2021). A site's number counts its element's sites in the structure's order.", "Spin–orbit coupling is left out, which can move the gradients at and beside Pt. In our tests it moved some heavy elements' by next to nothing, and Bi's in Bi₂Se₃ by over half.", "We haven't compared a gradient at Pt with measurement, so the known error doesn't cover it.", "The gradients are those of the magnetic state, whose order, uneven filling of the orbitals or slight distortion can give a site a gradient or an asymmetry that the structure's symmetry forbids. Where it makes a site's atoms differ, the largest is given. An NQR line leaves out the hyperfine field of that order, which would split it.", "The remaining notes are on the crystal's structure and ground state.", "r²SCAN puts the magnetic metals Cr, Fe and Co too low in energy beside many of their compounds, so one that has been made can seem unstable, most of all where that element is among its competing phases.", "r²SCAN can give a metal moments that are too large, or that the real one lacks, and can choose the wrong order."], "caution": "Some of these results are doubtful; see the notes after them.", "structure": {"cell": {"a": 8.714, "b": 3.933, "c": 9.308, "beta": 101.16}, "sites": [["Fe", "4i", 0.1957, 0, 0.2762], ["Fe", "4i", 0.4424, 0, 0.177], ["Pd", "2a", 0, 0, 0], ["Pd", "4i", 0.2839, 0, 0.9041], ["Pd", "4i", 0.3597, 0, 0.5527], ["Pt", "4i", 0.0777, 0, 0.6474]], "relaxed_in": "r²SCAN", "starting_structure": "a calculated one from the Alexandria database"}, "values": {"sites": {"Fe1": {"Vzz_1e21_V_per_m2": -5.24, "asymmetry": 0.44}, "Fe2": {"Vzz_1e21_V_per_m2": -3.94, "asymmetry": 0.03}, "Pd1": {"Vzz_1e21_V_per_m2": 5.11, "asymmetry": 0.83, "isotope": "105Pd", "quadrupole_coupling_size_MHz": 81.5, "highest_NQR_line_MHz": 22.2}, "Pd2": {"Vzz_1e21_V_per_m2": -2.45, "asymmetry": 0.2, "isotope": "105Pd", "quadrupole_coupling_size_MHz": 39.0, "highest_NQR_line_MHz": 11.6}, "Pd3": {"Vzz_1e21_V_per_m2": 3.63, "asymmetry": 0.52, "isotope": "105Pd", "quadrupole_coupling_size_MHz": 58.0, "highest_NQR_line_MHz": 16.6}, "Pt": {"Vzz_1e21_V_per_m2": -4.51, "asymmetry": 0.19, "Vzz_axis": "at 79° to its shortest bond (to Fe)"}}}, "ground_state": {"method": "r²SCAN", "program": "our DFT code", "energy_above_hull_meV_per_atom": 34, "magnetic_order": "ferromagnetic"}, "notes_on_the_results": {"notes": ["By Löwdin's projections in our DFT code, Pt's d orbitals hold 9.07 electrons, and dxy + dx²−y² − (dxz + dyz)/2 − dz² is +0.01, with z along the axis of Vzz. These counts move charge from anions to cations, so they compare only between sites with like neighbours, and to about 0.03 electron. A positive imbalance makes Vzz more positive, but uneven p orbitals, which aren't counted, often outweigh it.", "The gradient at Pd1, Pd2, Pd3 and Pt is what is left of large parts that cancel. In our repeats of gradients over 0.3 × 10²¹ V/m² that passed our other checks, our DFT code's and VASP's sizes differed by over a quarter at 3 of 36 sites of Pd.", "At Fe1, Fe2, Pd1, Pd2 and Pd3, a coarser mesh of k-points may change the gradient by up to a quarter, or by 0.04 × 10²¹ V/m² where it is small.", "Where the asymmetry is near 1, Vzz's sign and axis say little."]}, "run_times": {"this_property": ["Our DFT code, r²SCAN single point with electric field gradients (11 atoms, 1,296 k-points, spin-polarised): 3.3 min on 16 vCPUs (Intel Xeon).", "Our DFT code, r²SCAN single point with electric field gradients on a coarser k-mesh as a check (11 atoms, 588 k-points, spin-polarised): 85 s on 16 vCPUs (Intel Xeon).", "Our DFT code, r²SCAN single point (11 atoms, 784 k-points, spin-polarised): 74 s on 16 vCPUs (AMD EPYC).", "Together these used 95 vCPU-minutes."]}}